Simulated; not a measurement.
{"formula": "CaSe", "space_group": "Fm-3m", "property": "Seebeck coefficient against doping and temperature", "of": {"carriers": "electrons"}, "method": {"name": "Boltzmann equation at a constant relaxation time, on HSE06's bands with spin–orbit coupling, as our own script fitted them to its levels and r²SCAN's", "program": "The DFT code and BoltzTraP2 26.3.1"}, "notes": ["BoltzTraP2 interpolated the bands from 111 k-points that symmetry leaves distinct, and misses further points near the edges by about 1 meV.", "Each mass is that of one parabolic band with as many electrons and the same conductivity or Seebeck coefficient.", "While one sign of carrier conducts, the coefficient depends on how the relaxation time changes with energy, and not on its length. The second set of values has scattering in proportion to the density of states, which in doped crystals missed measurements by more, nearly always falling short, and sometimes had the wrong sign.", "The highest power factor is sought among the dopings of 10¹⁷ to 10²¹ per cm³ that give the coefficient the carriers' own sign, and leave the Fermi level within 0.5 eV of the gap.", "Doping only moves the Fermi level in the static crystal's bands, which is crude at 10²¹ per cm³. Phonon drag and polarons are left out, and whether the crystal can be so doped or so heated isn't calculated.", "The remaining notes are on the crystal's structure and ground state.", "The gap in r²SCAN+rVV10 is typically 20 to 30% too narrow, by our tests."], "caution": "Some of these results are doubtful; see the notes after them.", "structure": {"cell": {"a": 5.908}, "sites": [["Ca", "4a", 0, 0, 0], ["Se", "4b", 0.5, 0.5, 0.5]], "relaxed_in": "r²SCAN+rVV10", "starting_structure": "a measured one from the Crystallography Open Database"}, "values": {"net_doping_per_cm3": [1e+18, 1e+19, 1e+20, 1e+21], "seebeck_coefficient_microvolt_per_K": {"300 K": [-487, -292, -119, -29], "600 K": [-577, -380, -191, -58], "900 K": [-630, -432, -240, -84]}, "seebeck_coefficient_with_scattering_by_density_of_states_microvolt_per_K": {"300 K": [-435, -243, -86, -16], "600 K": [-529, -332, -150, -34], "900 K": [-581, -384, -194, -52]}, "conductivity_over_relaxation_time_1e18_per_ohm_m_s": {"300 K": [0.075, 0.74, 7.3, 66], "600 K": [0.073, 0.73, 7.2, 65], "900 K": [0.071, 0.71, 7.0, 65]}, "fermi_level_above_the_conduction_band_bottom_eV": {"300 K": [-0.08, -0.02, 0.07, 0.36], "600 K": [-0.22, -0.1, 0.05, 0.35], "900 K": [-0.38, -0.19, 0.0, 0.34]}, "conductivity_mass_in_electron_masses": {"300 K": [0.38, 0.38, 0.38, 0.43], "600 K": [0.39, 0.39, 0.39, 0.43], "900 K": [0.4, 0.4, 0.4, 0.44]}, "seebeck_mass_in_electron_masses": {"300 K": [0.95, 0.95, 0.96, 0.97], "600 K": [0.96, 0.96, 0.96, 0.98], "900 K": [0.96, 0.96, 0.96, 0.99]}, "highest_power_factor_over_relaxation_time_1e10_W_per_m_K2_s": {"300 K": 10, "600 K": 28, "900 K": 51}, "doping_at_that_power_factor_per_cm3": {"300 K": 8e+19, "600 K": 2e+20, "900 K": 4e+20}, "seebeck_coefficient_at_that_power_factor_microvolt_per_K": {"300 K": -136, "600 K": -134, "900 K": -137}, "gap_of_these_bands_eV": 2.82}, "ground_state": {"method": "r²SCAN+rVV10", "program": "dft", "energy_above_hull_meV_per_atom": 0, "magnetic_order": "none"}, "notes_on_the_results": {"notes": ["The bands are r²SCAN's, corrected by a fit to HSE06's own levels at 58 k-points. Near the edges the fit misses a point that is left out of it by about 2 meV, on average.", "The bands have a gap of 2.82 eV, against a gap of 2.35 eV in r²SCAN with spin–orbit coupling.", "Within 0.3 eV of their bottom, the conduction bands have minima at X (3 valleys). Valleys with a barrier of under 15 meV between them count as one."], "on_the_method": {"known_error": "In our only tests with gaps over 1 eV in r²SCAN, on three oxides and TiCoSb, whose gaps reach 2.2 eV, it fell short of all 14 measured coefficients, typically by a third."}}, "run_times": {"this_property": ["r²SCAN single point, 2 runs (2 atoms): 4 s (6×6×6 k-mesh) and 4 s (9×9×9 k-mesh) on 4 vCPUs (AMD EPYC).", "r²SCAN single point with band energies, 2 runs (2 atoms, 6×6×6 k-mesh): 4 s (bands at 46 k-points) and 4 s (bands at 6 k-points) on 4 vCPUs (AMD EPYC).", "r²SCAN+SOC single point with band energies, 5 runs (2 atoms, 6×6×6 k-mesh): from 5 s (bands at 3 k-points) to 10 s (bands at 71 k-points) on 4 vCPUs (AMD EPYC), summing to 37 s.", "Gaussian-process model of a hybrid's correction to the bands, 3 runs: 1 s each on 4 vCPUs (AMD EPYC), summing to 3 s.", "HSE06+SOC single point with band energies, 2 runs (2 atoms, 5×5×5 k-mesh, light settings): 19 s (bands at 20 k-points) and 23 s (bands at 28 k-points) on 16 vCPUs (AMD EPYC).", "BoltzTraP2, band interpolation and Boltzmann transport (2 atoms, 4 bands, 111 irreducible k-points): 5 s on 4 vCPUs (AMD EPYC).", "BoltzTraP2, band interpolation and search for valleys (2 atoms, 4 bands, 111 irreducible k-points): 3 s on 4 vCPUs (AMD EPYC).", "Together these used 15 vCPU-minutes."]}}